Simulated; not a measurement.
{"film": "amorphous La₂Hf₂O₇", "guest": "Nb", "charge": "+5", "method": "Plane-wave PAW DFT in our DFT code, at Γ, in fixed periodic cells with one added atom of the guest. Many starts were proposed by a learned potential, and r²SCAN found every structure here, with a cutoff of 330 eV, coarse grids and a held total spin. Energies are single points at those structures, with a free spin and the program's search for lower electronic states, in r²SCAN, r²SCAN+rVV10 and PBEsol at 570 eV, and in HSE06 and DD-PBE0 at 510 eV. (The cutoffs are smooth, and the program's warnings quote their upper ends, 10% higher.) Another method may prefer another site, spin or path than r²SCAN's. DD-PBE0 is PBE0 with 1/ε∞ of exact exchange, here 0.24. A full shell with a wide gap was tested for a magnetic state only in r²SCAN. There is no spin–orbit coupling, and no thermal or zero-point term. A cell's highest filled and lowest empty Kohn–Sham levels are given where they lie at the guest, shifted for its images, which can put them outside the gap.", "cells": "The film is modelled by 6 periodic cells, with no surface, which were chosen from 8 for a low energy and a wide gap. First the learned potential PET-MAD-S 1.6 quenched them from the melt at a median rate of about 80 K/ps, with springs to keep hot anions from pairing. r²SCAN, in an earlier build of our DFT code, then aged each by keeping whichever of over 100 local disturbances lowered it, and r²SCAN+rVV10 relaxed it to zero stress. This record uses 2 of them.", "check_against_measurements": "This film and charge haven't been checked. In the method's main check, which it missed, singly charged ions' barriers in SiO₂ and As₂Se₃ were about a quarter too low. Six looser comparisons were from 56% too low to 31% too high, and four disputed or doubtful measurements were missed by factors of 2 to 9.", "known_errors": "Cells' barriers scatter by a median 21% of their mean. A missed chain leaves a barrier too high, and a missed site too low. Searched twice as hard from another seed, 11 barriers under 2.8 eV moved by a mean of 7% (37% at worst). Higher ones are usually too high: 11 moved by a mean of 12% (39% at worst), mostly downwards. The RPA, at r²SCAN's structures, differed from 113 full shells' barriers by a mean of 4%, and VASP's r²SCAN from 14 barriers by 1%. In cells four times as large, 9 barriers at charge +1 moved by a mean of 1.4%, and 3 other saddles weren't found again. Real films have rarer and deeper traps, and other defects, than a few small cells do.", "film_alone": {"atoms_in_a_cell": {"Hf": 20, "La": 20, "O": 70}, "density_g_per_cm3": 7.73, "r²SCAN_permittivity_at_Γ_as_a_median_of_three_cells": {"static": 21.91, "optical": 4.13}, "gap_at_Γ_eV": {"r²SCAN": 4.1, "r²SCAN+rVV10": 4.03, "PBEsol": 3.6, "HSE06": 5.19, "DD-PBE0": 5.84}}, "definitions": "A cell's barrier is the highest top on the lowest chain of hops found that takes the guest from its lowest site to a site at least 10 Å away, and counts from the lowest site. The search, in r²SCAN, pulled the guest from the low sites in many directions, ran elastic bands between some of them, converged the saddles that mattered, and relaxed to both sides of each. The other methods were run only at the first site and r²SCAN's one or two highest tops, so they can miss their own highest. It's that atom's own barrier, with no field and no other defect. The charge is the whole cell's, and the barrier has no correction for its images. The film's strain energy is that of its atoms as they stand, with the guest taken away, over the untouched film. Its lasting change compares the last site with the first, each emptied and relaxed. Two of the film's atoms count as bonded up to 0.33 Å over their covalent radii's sum, unless both are Si, Ge, B or P and they share two or more N, O or C neighbours. A bond is listed as broken or made only if their distance also changes by over 0.5 Å, and a metal's contacts with metals, Si or Ge aren't listed.", "this_charge's_mean_energy_over_the_stablest_at_mid-gap_eV": {"r²SCAN": 0.0, "HSE06": 0.0}, "mean_barrier_eV": {"r²SCAN": 5.62, "r²SCAN+rVV10": 5.67, "PBEsol": 5.05, "HSE06": 5.6, "DD-PBE0": 5.64}, "methods_spread_percent_of_r²SCAN's": 11, "methods_agree_on_the_cells'_order": true, "rates": {"about": "log₁₀ of the rate a second of such a move, from each method's mean barrier, with an assumed prefactor of 10¹³ a second, no field, and the film and the charge unchanged. An error of 0.2 eV is 1.5 powers of ten at 400 °C.", "100 °C": {"r²SCAN": -62.9, "r²SCAN+rVV10": -63.6, "PBEsol": -55.2, "HSE06": -62.6, "DD-PBE0": -63.2, "r²SCAN's_slowest_and_fastest_cells": [-89.6, -36.3]}, "400 °C": {"r²SCAN": -29.1, "r²SCAN+rVV10": -29.5, "PBEsol": -24.8, "HSE06": -28.9, "DD-PBE0": -29.2, "r²SCAN's_slowest_and_fastest_cells": [-43.9, -14.3]}}, "by_cell": {"cell 1": {"search": "10 paths that a learned potential proposed, 146 pulls and 7 bands met 149 sites and 44 converged saddles, in 11,423 force calls, of which the last 4,821 gained little or nothing.", "barrier_eV": {"r²SCAN": 3.65, "r²SCAN+rVV10": 3.67, "PBEsol": 3.39, "HSE06": 3.74, "DD-PBE0": 3.76}, "r²SCAN": {"lowest_site": {"film's_bonds_changed": {"broken": {"Hf–O": 2, "La–O": 8}, "made": {"Hf–O": 1, "La–O": 8}}, "neighbours_Å": "O 1.86, O 1.96, O 1.97, O 2.02, O 2.04, O 2.19", "guest's_Bader_charge_e": 2.82, "cell's_moment_μB": 0, "lowest_empty_level": {"over_the_film's_valence_edge_eV": 2.81, "share_on_the_guest": 0.48}, "film's_strain_energy_eV": 13.23, "atoms_within_3.6_Å_of_the_guest_xyz": "O 1.27 -1.34 -0.20; O 0.73 1.49 -1.05; O -1.34 -1.23 0.77; O 1.13 0.50 1.60; O -1.33 -0.11 -1.54; O -1.49 1.44 0.70; Hf -2.91 -0.33 -0.26; Hf 2.93 -0.55 1.20; La 0.89 2.91 1.25; O 3.35 0.08 -0.70; La 0.37 -3.15 -1.48"}, "highest_top": {"distance_from_the_lowest_site_Å": 8.7, "film's_bonds_changed_since_then": {"broken": {"Hf–O": 1, "La–O": 11}, "made": {"Hf–O": 2, "La–O": 9}}, "neighbours_Å": "O 1.80, O 1.83, O 1.91, O 1.93", "guest's_Bader_charge_e": 2.63, "cell's_moment_μB": 0, "lowest_empty_level": {"over_the_film's_valence_edge_eV": 2.07, "share_on_the_guest": 0.5}, "film's_strain_energy_eV": 13.56, "atoms_within_3.6_Å_of_the_guest_xyz": "O 0.35 1.15 1.33; O 1.50 -1.05 0.05; O -0.42 0.65 -1.74; O -1.85 -0.54 0.04; O -0.51 -1.78 2.38; Hf -2.55 0.48 -1.93; La -2.19 0.57 2.33; La 0.63 -2.69 -1.72; La 1.92 -1.17 2.73"}, "hops": [{"top_eV": 2.08, "top_is": "the highest point of a pull or a band, as no saddle converged", "neighbours_at_the_top_Å": "O 1.84, O 1.93, O 1.94, O 1.99, O 2.04", "next_site_eV": 0.12, "neighbours_there_Å": "O 1.85, O 1.88, O 1.94, O 1.95, O 2.06", "guest_moves_Å": 0.3, "film's_largest_move_Å": 1.1, "lesser_sites_passed": 2}, {"top_eV": 3.19, "neighbours_at_the_top_Å": "O 1.85, O 1.95, O 1.99, O 2.09, O 2.19, O 2.31, O 2.68", "next_site_eV": 1.5, "neighbours_there_Å": "O 1.85, O 1.85, O 2.00, O 2.02, O 2.14, O 2.30", "guest_moves_Å": 2.0, "film's_largest_move_Å": 1.6, "lesser_sites_passed": 2}, {"top_eV": 3.03, "neighbours_at_the_top_Å": "O 1.85, O 1.86, O 1.87, O 1.93, O 2.54, O 2.90", "next_site_eV": 1.35, "neighbours_there_Å": "O 1.85, O 1.85, O 1.92, O 1.96, O 2.15", "guest_moves_Å": 2.3, "film's_largest_move_Å": 2.3, "lesser_sites_passed": 2}, {"top_eV": 2.97, "neighbours_at_the_top_Å": "O 1.78, O 1.85, O 1.86, O 1.94", "next_site_eV": 0.64, "neighbours_there_Å": "O 1.84, O 1.88, O 1.90, O 2.06, O 2.08", "guest_moves_Å": 2.6, "film's_largest_move_Å": 2.0, "lesser_sites_passed": 2}, {"top_eV": 2.91, "neighbours_at_the_top_Å": "O 1.84, O 1.85, O 1.87, O 1.96, O 2.65, O 2.79", "next_site_eV": 1.39, "neighbours_there_Å": "O 1.84, O 1.88, O 1.91, O 1.95, O 2.20", "guest_moves_Å": 4.8, "film's_largest_move_Å": 1.7, "lesser_sites_passed": 9}, {"top_eV": 3.65, "neighbours_at_the_top_Å": "O 1.80, O 1.83, O 1.91, O 1.93", "next_site_eV": 1.5, "neighbours_there_Å": "O 1.88, O 1.90, O 1.92, O 1.92, O 1.98", "guest_moves_Å": 3.4, "film's_largest_move_Å": 1.9, "lesser_sites_passed": 3}], "film's_bonds_changed_at_the_end": {"broken": {"Hf–O": 2, "La–O": 7}, "made": {"Hf–O": 3, "La–O": 12}}, "lasting_change_in_the_film_eV": -0.34}}, "cell 2": {"search": "435 pulls and 8 bands met 355 sites and 16 converged saddles, in 29,473 force calls, of which the last 10,060 gained little or nothing.", "barrier_eV": {"r²SCAN": 7.59, "r²SCAN+rVV10": 7.66, "PBEsol": 6.7, "HSE06": 7.47, "DD-PBE0": 7.52}, "r²SCAN": {"lowest_site": {"film's_bonds_changed": {"broken": {"Hf–O": 8, "La–O": 13}, "made": {"Hf–O": 10, "La–O": 8}}, "neighbours_Å": "O 1.95, O 1.95, O 2.00, O 2.02, O 2.08, O 2.09", "guest's_Bader_charge_e": 2.81, "cell's_moment_μB": 0, "lowest_empty_level": {"over_the_film's_valence_edge_eV": 3.19, "share_on_the_guest": 0.42}, "film's_strain_energy_eV": 15.3, "atoms_within_3.6_Å_of_the_guest_xyz": "O 1.01 -0.28 -1.64; O -1.41 0.81 -1.08; O -0.34 1.65 1.09; O 1.81 0.52 0.73; O -0.72 -1.86 -0.61; O -0.30 -1.12 1.74; Hf 1.36 2.21 2.00; Hf -1.87 -2.49 1.12; La 3.06 0.83 -1.27; O -3.25 -1.04 0.58; La -1.97 2.91 -0.10; O 1.09 2.67 -2.13"}, "highest_top": {"distance_from_the_lowest_site_Å": 7.6, "film's_bonds_changed_since_then": {"broken": {"Hf–O": 15, "La–O": 26}, "made": {"Hf–O": 9, "La–O": 22}}, "neighbours_Å": "O 1.93, O 1.95, O 1.99, O 2.01, O 2.09, O 2.22", "guest's_Bader_charge_e": 2.79, "cell's_moment_μB": 0, "lowest_empty_level": {"over_the_film's_valence_edge_eV": 2.53, "share_on_the_guest": 0.53}, "film's_strain_energy_eV": 20.38, "atoms_within_3.6_Å_of_the_guest_xyz": "O 1.14 0.95 -1.23; O -1.89 -0.28 0.38; O 0.20 -0.60 1.88; O 0.02 1.72 1.04; O 1.64 -1.29 -0.11; O -0.85 -1.02 -1.79; O 2.61 0.86 1.45; Hf 3.10 0.32 -0.48; Hf 1.06 1.09 2.88; La -1.71 -2.79 -0.30; La -2.00 -0.58 2.93"}, "hops": [{"top_eV": 6.38, "neighbours_at_the_top_Å": "O 1.85, O 1.87, O 2.00, O 2.01, O 2.25, O 2.33", "next_site_eV": 3.06, "neighbours_there_Å": "O 1.88, O 1.96, O 1.96, O 2.07, O 2.09, O 2.16", "guest_moves_Å": 6.9, "film's_largest_move_Å": 3.2, "lesser_sites_passed": 11}, {"top_eV": 7.47, "neighbours_at_the_top_Å": "O 1.83, O 1.93, O 1.95, O 2.06, O 2.21, O 2.78", "next_site_eV": 3.11, "neighbours_there_Å": "O 1.87, O 1.94, O 1.97, O 2.05, O 2.12, O 2.16", "guest_moves_Å": 0.1, "film's_largest_move_Å": 1.4}, {"top_eV": 7.59, "neighbours_at_the_top_Å": "O 1.93, O 1.95, O 1.99, O 2.01, O 2.09, O 2.22", "next_site_eV": 1.67, "neighbours_there_Å": "O 1.90, O 1.93, O 2.03, O 2.04, O 2.08, O 2.09", "guest_moves_Å": 2.5, "film's_largest_move_Å": 3.8, "lesser_sites_passed": 3}, {"top_eV": 7.39, "top_is": "the highest point of a pull or a band, as no saddle converged", "neighbours_at_the_top_Å": "O 1.79, O 1.88, O 1.88, O 2.03, O 2.07", "next_site_eV": 1.77, "neighbours_there_Å": "O 1.89, O 1.93, O 1.99, O 2.01, O 2.11, O 2.19", "guest_moves_Å": 0.1, "film's_largest_move_Å": 2.2}, {"top_eV": 6.21, "top_is": "the highest point of a pull or a band, as no saddle converged", "neighbours_at_the_top_Å": "O 1.82, O 1.89, O 1.89, O 1.89, O 2.83, O 2.85", "next_site_eV": 1.23, "neighbours_there_Å": "O 1.78, O 1.93, O 1.98, O 2.01, O 2.02", "guest_moves_Å": 1.2, "film's_largest_move_Å": 4.8, "lesser_sites_passed": 3}, {"top_eV": 5.5, "neighbours_at_the_top_Å": "O 1.79, O 1.88, O 1.95, O 2.01, O 2.03", "next_site_eV": 4.73, "neighbours_there_Å": "O 1.91, O 1.92, O 1.97, O 2.04, O 2.08, O 2.11", "guest_moves_Å": 3.7, "film's_largest_move_Å": 2.9, "lesser_sites_passed": 4}], "film's_bonds_changed_at_the_end": {"broken": {"Hf–O": 19, "La–O": 34}, "made": {"Hf–O": 16, "La–O": 41}}, "lasting_change_in_the_film_eV": -0.2}}}, "doubts": ["Some of these results are doubtful; see the notes after them."], "notes_on_the_results": {"doubts": ["In cell 2 the guest leaves the film damaged, so a lower way probably exists, which may be a collective one."]}, "run_times": ["further relaxations at one charge, in r²SCAN at the searches' cutoff, in our DFT code, 2 runs (111 atoms): 123 to 125 s each on one H100.", "a stretch of the search for hops, in r²SCAN at the searches' cutoff, in our DFT code, 5 runs (111 atoms): 444 to 2,224 s each on one H100.", "searches for saddles and their ends with a learned potential, and not DFT, 4 runs (111 atoms): 854 to 983 s each on one shared H100.", "saddles from proposed paths, in r²SCAN at the searches' cutoff, in our DFT code (111 atoms): 428 s on one H100.", "single points in r²SCAN, with the search for lower states, in our DFT code, 8 runs (110 to 111 atoms): 243 to 1,380 s each on 8 vCPUs (AMD EPYC 9755).", "single points in r²SCAN, then r²SCAN+rVV10, then PBEsol, with the search for lower states, in our DFT code, 5 runs (111 atoms): 199 to 313 s each on 8 vCPUs (AMD EPYC 9755).", "single points in HSE06, then DD-PBE0, with the search for lower states, in our DFT code, 5 runs (111 atoms): 19 to 27 s each on one H100.", "relaxations of the film with the guest taken out, in r²SCAN at the searches' cutoff, in our DFT code, 2 runs (110 atoms): 851 to 1,267 s each on 4 vCPUs (AMD EPYC 9755)."]}